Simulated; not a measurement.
{"property": "hyperfine couplings of a paramagnetic defect, as ESR and ENDOR would see them", "host": "wurtzite AlN", "formula": "AlN", "defect": "Y on a site of Al next to Zn on a site of Al", "symbol": "Y_Al–Zn_Al", "charge": 1, "spin_S": "1", "method": "Every coupling is calculated by DFT, and not measured, in the plane-wave PAW program VASP 6.6.1 (a patched build), with the tensors as in Szász, Hornos, Marsman and Gali (Phys. Rev. B 88, 075202). Each is under its method's name: the screened hybrid HSE06; DD-PBE0, an unscreened hybrid with a share of 1/ε∞ = 0.236 of exact exchange (with ε∞ from r²SCAN in our DFT code); the meta-GGA r²SCAN; or the GGA PBEsol. With less exact exchange a trapped carrier tends to spread further. The cell has 160 sites, on r²SCAN's lattice from our DFT code, with the Γ point alone, a cutoff of 400 eV and the PAW files Al_GW, N, Y_sv and Zn_GW. The starting structure and the spin came from an earlier search over sites, shapes and spins, in r²SCAN and HSE06 in our DFT code. HSE06 relaxed it at that spin, aiming at forces under 0.05 eV/Å. Each method was then made self-consistent at that one structure and spin, from HSE06's orbitals. To show the one k-point's error, which is probably smaller in the hybrids, PBEsol was also run on a 2×2×2 Monkhorst–Pack mesh. The contact term includes VASP's perturbative term for the core's polarisation at N, which VASP finds with a GGA's potential in every method. It leaves out the frozen core's polarisation at Al, Y and Zn. No zero-field splitting is given, since this method can't give one for spins on heavier atoms or on separate anions. The calculation is scalar-relativistic, with no spin–orbit coupling, and so has no g shift and no orbital term. It has no vibrations either. Nuclear spins, moments and abundances are from EasySpin's table, after Stone (IAEA INDC(NDS)-0658 and 0650). For Zn the quadrupole moment is from Stone's later table (INDC(NDS)-0833).", "lab_check": "For nuclei other than transition-metal guests' own, the method passed its check against 73 measured couplings of 45 centres: HSE06's median error in a coupling's size was 7%, with 65 within 30%. DD-PBE0's was 7%, r²SCAN's 10% and PBEsol's 19%. HSE06's median error in 16 measured quadrupole couplings' sizes was 8%, and 58 of 71 centres had the point group of their source's model. Signs weren't checked, and many of the measured values were read from abstracts or from others' tables. Another 8 measured centres have no finished calculation.", "known_error": "In tests in HSE06 on a few centres, the largest coupling of the atom with the most spin changed by up to 7% in a cell twice as large (5 centres, in SiC, AlN, Si₃N₄ and HfO₂), by up to 3% with a higher cutoff and finer grids (9 centres), and by under 1% when relaxed further (10). In the first two of those tests, weaker couplings changed by up to 11% and 6%. All of those were at the Γ point. For five more centres in smaller cells of InGaZnO₄, In₂O₃ and ZnO, three of them at a mean-value point, the higher cutoff and finer grids changed none by over 4%. In narrower gaps the spin reaches further, and the errors are larger: for Se⁺ in Si, in PBEsol, 512 sites on a mesh changed the nearest Si's coupling by about 20%, and a weaker one by over a factor of two. Each PAW file was tested on a few small radicals or free ions, against all-electron X2C in PySCF in the same functional, with the coupling's operator by our own code. Each isotope below has VASP's error in a for the worst test with s-like spin, and for the worst with pure p or d spin, whose a comes from polarisation alone, where there was such a test. Those errors are percentages of the all-electron HSE06 value, and a positive one lies on the side away from zero. With p or d spin, much of r²SCAN's and PBEsol's difference from HSE06 in a is this error in the core's treatment, so b and the atoms' spins compare the functionals more fairly. The field gradients weren't tested in that way. Quadrupole couplings of B, Zn, Ga, Ge and In may be somewhat off. Searching 61 defects again, with three times the random moves, found a lower state at 7 of their 183 stable charges (4%).", "definitions": "Couplings are for H = S·A·I, with the state's whole spin S, and include the sign of the isotope's magnetic moment. The isotropic part a is the contact term. The axial part b is half of the dipolar principal value of largest size, so an axial tensor has a + 2b along its axis and a − b across it. At g = 2, 28.0 MHz splits a line by 1 mT. Vzz is the electric field gradient's principal value of largest size, and η is |Vxx − Vyy|/|Vzz|. In the methods other than HSE06, b and Vzz are from the principal values whose axes lie nearest to HSE06's. An atom's spin is the net spin, in electrons, of all the space that is nearer to it than to any other atom, so a vacancy's is shared among its neighbours. The parts by angular momentum are those within its PAW sphere, which misses much of a diffuse orbital and can take in some of a neighbour's. Places are in Å from the defect's middle. They and the axes are in the Cartesian frame of the primitive cell below. A small v is a vacancy.", "notes": ["The a of Zn is rough here, as it leaves out the core's polarisation. VASP's term for that is 12% of it in PBEsol.", "The quadrupole coupling of Al may be somewhat too small, through its PAW file."], "structure_in_HSE06": {"in_words": "One Y lies on a 4-fold site of Al, with 5 N at 2.14 to 2.86 Å. One Zn lies on a 4-fold site of Al, with 4 N at 1.93 to 2.19 Å. Those two atoms are 3.14 Å apart.", "atoms_as_element_x_y_z_spin": ["Y -0.75 1.38 -0.01 0.04", "Zn 0.75 -1.38 0.01 0.07", "N -0.93 -2.18 -0.49 0.09", "N 2.42 -2.20 -0.51 0.20", "N 1.12 0.44 -0.63 0.65", "N -2.58 0.44 -0.56 0.03", "N -0.81 3.46 -0.55 0.00", "N 0.74 -1.24 2.20 0.59", "N -0.81 1.45 2.19 0.00"]}, "spin_on_all_atoms_by_element": {"HSE06": {"Al": 0.0, "N": 1.89, "Y": 0.04, "Zn": 0.07}, "DD-PBE0": {"Al": 0.0, "N": 1.89, "Y": 0.04, "Zn": 0.07}, "r²SCAN": {"Al": 0.0, "N": 1.87, "Y": 0.04, "Zn": 0.09}, "PBEsol": {"Al": 0.04, "N": 1.82, "Y": 0.04, "Zn": 0.1}, "PBEsol on the mesh": {"Al": 0.05, "N": 1.81, "Y": 0.04, "Zn": 0.1}}, "isotopes": {"⁶⁷Zn": {"I": "5/2", "γ/2π_MHz/T": 2.669, "Q_barn": 0.122, "natural_abundance_percent": 4.1, "tests_on_radicals": {"with s-like spin": {"all_electron_a_in_HSE06_MHz": 577, "VASP's_error_percent": {"HSE06": -2, "r²SCAN": -1, "PBEsol": 0}}, "VASP's_error_in_b_in_HSE06_percent": 3}}, "⁸⁹Y": {"I": "1/2", "γ/2π_MHz/T": -2.095, "natural_abundance_percent": 100.0, "tests_on_radicals": {"with pure d spin": "none", "with s-like spin": {"all_electron_a_in_HSE06_MHz": -782, "VASP's_error_percent": {"HSE06": 3, "r²SCAN": 4, "PBEsol": 3}}, "VASP's_error_in_b_in_HSE06_percent": 8}}, "¹⁴N": {"I": "1", "γ/2π_MHz/T": 3.078, "Q_barn": 0.02044, "natural_abundance_percent": 99.632, "tests_on_radicals": {"with s-like spin": {"all_electron_a_in_HSE06_MHz": 127, "VASP's_error_percent": {"HSE06": 2, "r²SCAN": 13, "PBEsol": 5}}, "with pure p spin": {"all_electron_a_in_HSE06_MHz": 26.2, "VASP's_error_percent": {"HSE06": 6, "r²SCAN": 67, "PBEsol": 22}}, "VASP's_error_in_b_in_HSE06_percent": 3}}, "²⁷Al": {"I": "5/2", "γ/2π_MHz/T": 11.103, "Q_barn": 0.1466, "natural_abundance_percent": 100.0, "tests_on_radicals": {"with s-like spin": {"all_electron_a_in_HSE06_MHz": 640, "VASP's_error_percent": {"HSE06": -1, "r²SCAN": -5, "PBEsol": 0}}, "with pure p spin": {"all_electron_a_in_HSE06_MHz": -118, "VASP's_error_percent": {"HSE06": 4, "r²SCAN": 11, "PBEsol": -4}}, "VASP's_error_in_b_in_HSE06_percent": 0}}}, "about_the_shells": "No symmetry was imposed on the runs. The approximate point group has those of the crystal's operations that keep the nearby atoms within 0.07 Å (0.2 Å in a flexible network, if its bonds match), and the main spins and their couplings within 15%, in HSE06 or on a mesh if one was run. Spins and tensors are averaged over it, since the supercell and its k-point often have less symmetry than the defect. Where they split like nuclei by more than that, the group found is too low. A shell is the nuclei of one element that lie about as far from the defect's middle and whose principal values match within about 5% of the largest, by symmetry or by chance. Its values are their mean, and its place, neighbours and axis are those of one of them. Only the defect's own atoms, those with the most spin and the most strongly coupled are given, and none that lies nearly as close to the defect's image in the next cell. The values are for one frozen structure, whose spin can be gathered on fewer atoms than ESR finds. A real centre that hops or tunnels between like distortions shows their average, and one on another of the host's sites may differ.", "approximate_point_group": "C1", "shells": [{"nucleus": "⁶⁷Zn", "count": 1, "role": "the defect's own", "place_Å": "0.75 -1.38 0.01", "from_the_nearest_atom_with_the_most_spin_Å": 1.96, "neighbours": "4 N at 1.93 to 2.19 Å", "spin_on_each_atom": {"HSE06": 0.069, "DD-PBE0": 0.071, "r²SCAN": 0.086, "PBEsol": 0.097, "PBEsol on the mesh": 0.102}, "spin_in_its_sphere_in_HSE06": {"s": -0.022, "p": 0.024, "d": 0.075}, "isotropic_a_MHz": {"HSE06": -48.3, "DD-PBE0": -47.9, "r²SCAN": -40.6, "PBEsol": -20.2, "PBEsol on the mesh": -20.9}, "axial_b_MHz": {"HSE06": 2.52, "DD-PBE0": 2.52, "r²SCAN": 2.05, "PBEsol": 1.67, "PBEsol on the mesh": 1.69}, "principal_values_in_HSE06_MHz": [-51.6, -50.1, -43.3], "axis_of_b_in_HSE06": "-0.16 0.14 0.98", "quadrupole_coupling_eQVzz/h_MHz": {"HSE06": 33.7, "DD-PBE0": 33.7, "r²SCAN": 29.8, "PBEsol": 24.8, "PBEsol on the mesh": 26.3}, "η_in_HSE06": 0.72}, {"nucleus": "⁸⁹Y", "count": 1, "role": "the defect's own", "place_Å": "-0.75 1.38 -0.01", "from_the_nearest_atom_with_the_most_spin_Å": 2.18, "neighbours": "5 N at 2.14 to 2.86 Å", "spin_on_each_atom": {"HSE06": 0.043, "DD-PBE0": 0.043, "r²SCAN": 0.04, "PBEsol": 0.04, "PBEsol on the mesh": 0.038}, "spin_in_its_sphere_in_HSE06": {"s": 0.003, "p": 0.053, "d": 0.055, "f": 0.007}, "isotropic_a_MHz": {"PBEsol": -1.59, "PBEsol on the mesh": -4.59}, "axial_b_MHz": {"HSE06": -5.59, "DD-PBE0": -5.57, "r²SCAN": -5.3, "PBEsol": -4.75, "PBEsol on the mesh": -4.5}, "principal_values_in_HSE06_MHz": [-22.6, -6.09, -5.58], "axis_of_b_in_HSE06": "0.95 -0.17 -0.27"}, {"nucleus": "¹⁴N", "count": 1, "role": "the one with the most spin in HSE06", "place_Å": "1.12 0.44 -0.63", "neighbours": "2 Al at 1.87 to 1.93 Å, 1 Zn at 1.96 Å and 1 Y at 2.18 Å", "spin_on_each_atom": {"HSE06": 0.645, "DD-PBE0": 0.641, "r²SCAN": 0.556, "PBEsol": 0.455, "PBEsol on the mesh": 0.471}, "spin_in_its_sphere_in_HSE06": {"s": 0.017, "p": 0.435}, "isotropic_a_MHz": {"HSE06": 12.2, "DD-PBE0": 11.9, "r²SCAN": 18.4, "PBEsol": 7.7, "PBEsol on the mesh": 8.21}, "core's_part_of_a_in_HSE06_MHz": -15.8, "axial_b_MHz": {"HSE06": 14.7, "DD-PBE0": 14.6, "r²SCAN": 12.5, "PBEsol": 9.14, "PBEsol on the mesh": 9.35}, "principal_values_in_HSE06_MHz": [41.6, -3.6, -1.31], "axis_of_b_in_HSE06": "0.74 -0.66 -0.16", "quadrupole_coupling_eQVzz/h_MHz": {"HSE06": 4.26, "DD-PBE0": 4.23, "r²SCAN": 3.42, "PBEsol": 2.43, "PBEsol on the mesh": 2.55}, "η_in_HSE06": 0.12}, {"nucleus": "¹⁴N", "count": 1, "place_Å": "0.74 -1.24 2.20", "from_the_nearest_atom_with_the_most_spin_Å": 3.31, "neighbours": "3 Al at 1.91 Å and 1 Zn at 2.19 Å", "spin_on_each_atom": {"HSE06": 0.588, "DD-PBE0": 0.585, "r²SCAN": 0.487, "PBEsol": 0.363, "PBEsol on the mesh": 0.394}, "spin_in_its_sphere_in_HSE06": {"s": 0.013, "p": 0.39}, "isotropic_a_MHz": {"HSE06": 7.75, "DD-PBE0": 7.4, "r²SCAN": 14.2, "PBEsol": 4.33, "PBEsol on the mesh": 4.82}, "core's_part_of_a_in_HSE06_MHz": -14.1, "axial_b_MHz": {"HSE06": 14.1, "DD-PBE0": 14.1, "r²SCAN": 11.9, "PBEsol": 8.45, "PBEsol on the mesh": 9.23}, "principal_values_in_HSE06_MHz": [36.0, -6.41, -6.32], "axis_of_b_in_HSE06": "0.01 -0.05 1.00", "quadrupole_coupling_eQVzz/h_MHz": {"HSE06": 5.37, "DD-PBE0": 5.36, "r²SCAN": 4.53, "PBEsol": 3.47, "PBEsol on the mesh": 3.74}, "η_in_HSE06": 0.03}, {"nucleus": "²⁷Al", "count": 1, "place_Å": "2.45 1.50 0.14", "from_the_nearest_atom_with_the_most_spin_Å": 1.87, "neighbours": "4 N at 1.85 to 1.88 Å", "spin_on_each_atom": {"HSE06": -0.004, "DD-PBE0": -0.004, "r²SCAN": -0.005, "PBEsol": -0.001, "PBEsol on the mesh": -0.001}, "spin_in_its_sphere_in_HSE06": {"s": -0.003, "p": -0.005, "d": 0.003}, "isotropic_a_MHz": {"HSE06": -12.6, "DD-PBE0": -12.5, "PBEsol": -8.38, "PBEsol on the mesh": -8.52}, "axial_b_MHz": {"HSE06": 0.42, "DD-PBE0": 0.42, "r²SCAN": 0.28, "PBEsol": 0.24, "PBEsol on the mesh": 0.28}, "principal_values_in_HSE06_MHz": [-13.3, -12.8, -11.8], "axis_of_b_in_HSE06": "0.73 0.66 0.17", "quadrupole_coupling_eQVzz/h_MHz": {"HSE06": -5.13, "DD-PBE0": -5.13, "r²SCAN": -4.61, "PBEsol": -4.33, "PBEsol on the mesh": -4.39}, "η_in_HSE06": 0.86}, {"nucleus": "²⁷Al", "count": 1, "place_Å": "-0.87 -2.16 2.61", "from_the_nearest_atom_with_the_most_spin_Å": 4.61, "neighbours": "4 N at 1.87 to 1.91 Å", "spin_on_each_atom": {"HSE06": -0.004, "DD-PBE0": -0.003, "r²SCAN": -0.003, "PBEsol": 0.0, "PBEsol on the mesh": 0.0}, "spin_in_its_sphere_in_HSE06": {"s": -0.003, "p": -0.004, "d": 0.003}, "isotropic_a_MHz": {"HSE06": -12.3, "DD-PBE0": -12.2, "r²SCAN": -10.6, "PBEsol": -7.47, "PBEsol on the mesh": -8.0}, "axial_b_MHz": {"HSE06": 0.56, "DD-PBE0": 0.55, "r²SCAN": 0.4, "PBEsol": 0.33, "PBEsol on the mesh": 0.37}, "principal_values_in_HSE06_MHz": [-13.0, -12.7, -11.2], "axis_of_b_in_HSE06": "0.83 0.46 -0.32", "quadrupole_coupling_eQVzz/h_MHz": {"HSE06": 5.09, "DD-PBE0": 5.09, "r²SCAN": 4.51, "PBEsol": 4.17, "PBEsol on the mesh": 4.28}, "η_in_HSE06": 0.35}, {"nucleus": "²⁷Al", "count": 1, "place_Å": "2.35 -2.16 2.61", "from_the_nearest_atom_with_the_most_spin_Å": 4.34, "neighbours": "4 N at 1.87 to 1.91 Å", "spin_on_each_atom": {"HSE06": -0.003, "DD-PBE0": -0.003, "r²SCAN": -0.003, "PBEsol": 0.001, "PBEsol on the mesh": 0.001}, "spin_in_its_sphere_in_HSE06": {"s": -0.003, "p": -0.004, "d": 0.004}, "isotropic_a_MHz": {"HSE06": -12.3, "DD-PBE0": -12.2, "r²SCAN": -10.6, "PBEsol": -7.31, "PBEsol on the mesh": -7.93}, "axial_b_MHz": {"HSE06": 0.58, "DD-PBE0": 0.58, "r²SCAN": 0.45, "PBEsol": 0.42, "PBEsol on the mesh": 0.47}, "principal_values_in_HSE06_MHz": [-12.9, -12.8, -11.1], "axis_of_b_in_HSE06": "0.81 -0.48 0.33", "quadrupole_coupling_eQVzz/h_MHz": {"HSE06": 5.07, "DD-PBE0": 5.06, "r²SCAN": 4.5, "PBEsol": 4.18, "PBEsol on the mesh": 4.28}, "η_in_HSE06": 0.37}, {"nucleus": "¹⁴N", "count": 1, "place_Å": "2.42 -2.20 -0.51", "from_the_nearest_atom_with_the_most_spin_Å": 2.95, "neighbours": "3 Al at 1.86 to 1.90 Å and 1 Zn at 1.93 Å", "spin_on_each_atom": {"HSE06": 0.195, "DD-PBE0": 0.196, "r²SCAN": 0.208, "PBEsol": 0.21, "PBEsol on the mesh": 0.208}, "spin_in_its_sphere_in_HSE06": {"s": 0.006, "p": 0.14}, "isotropic_a_MHz": {"HSE06": 3.94, "DD-PBE0": 3.8, "r²SCAN": 6.33, "PBEsol": 2.94, "PBEsol on the mesh": 2.93}, "core's_part_of_a_in_HSE06_MHz": -5.17, "axial_b_MHz": {"HSE06": 4.23, "DD-PBE0": 4.23, "r²SCAN": 4.35, "PBEsol": 4.09, "PBEsol on the mesh": 4.12}, "principal_values_in_HSE06_MHz": [12.4, -1.34, 0.76], "axis_of_b_in_HSE06": "-0.67 0.67 0.32", "quadrupole_coupling_eQVzz/h_MHz": {"HSE06": 1.81, "DD-PBE0": 1.82, "r²SCAN": 1.86, "PBEsol": 1.84, "PBEsol on the mesh": 1.86}, "η_in_HSE06": 0.32}], "agreement_between_methods": {"about": "Each is against HSE06. The overlap is 1 − Σ|s − s′|/Σ(|s| + |s′|) over all atoms, and is 1 where their spins are the same. The counts and the mean are over the shells above that have a principal value of 5 MHz or more in HSE06, and the mean is of the changes' sizes, in the principal value whose axis lies nearest to that of HSE06's largest. DD-PBE0 has nearly HSE06's share of exact exchange in this host, so their agreement is little test.", "DD-PBE0": {"overlap_of_the_atoms'_spins": 1.0, "shells_with_the_same_sign_of_a": "8 of 8", "same_strongest_shell": true, "mean_change_in_the_largest_principal_value_percent": 1}, "r²SCAN": {"overlap_of_the_atoms'_spins": 0.9, "shells_with_the_same_sign_of_a": "8 of 8", "same_strongest_shell": true, "mean_change_in_the_largest_principal_value_percent": 14}, "PBEsol": {"overlap_of_the_atoms'_spins": 0.79, "shells_with_the_same_sign_of_a": "8 of 8", "same_strongest_shell": false, "mean_change_in_the_largest_principal_value_percent": 39}}, "host_crystal": {"space_group": "P6_3mc", "primitive_cell_Å": ["3.1071 0.0000 0.0000", "-1.5536 2.6908 0.0000", "0.0000 0.0000 4.9789"], "supercell_matrix": [[-4, 0, 0], [1, -2, 2], [2, 5, 0]], "nearest_image_Å": 12.4}, "run_times": ["a rough start in PBEsol or PBEsol+U, an HSE06 relaxation, and the couplings in HSE06 and then in the three other methods, and in PBEsol on a mesh, in VASP (160 atoms): 3,813 s on 16 vCPUs (AMD EPYC)."]}